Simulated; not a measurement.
{"material": "amorphous Ti₇₀Zr₂₂Cu₈", "nominal_atomic_percent": {"Cu": 8.0, "Ti": 70.0, "Zr": 22.0}, "how_its_cells_were_made": "The learned potential PET-MAD-S 1.6 cooled 6 melts of about 100 atoms (starting temperature 1500 to 1700 K) at 12 to 120 K/ps, with its pressure corrected to DFT's, to 45% of their starting temperature, and then to 300 K in a few ps. VASP, in r²SCAN at one k-point, without spin, then relaxed each glass's atoms and volume at 0 K. So fast a quench leaves more disorder than a real glass has, and the composition may really crystallise or unmix.", "cell": "Number 5 of 6. One cell's values scatter about the glass's.", "atoms_in_the_cell": {"Cu": 8, "Ti": 70, "Zr": 22}, "structure": {"method": "A learned potential's quench, relaxed in r²SCAN by VASP.", "cubic_cell_side_angstrom": 12.213, "positions_angstrom": {"Cu": [[8.47, 4.96, 5.35], [10.01, 3.03, 6.62], [1.44, 10.95, 6.49], [5.43, 12.2, 2.11], [6.82, 9.64, 6.56], [5.42, 1.47, 0.06], [11.19, 0.34, 3.91], [6.56, 5.12, 7.05]], "Ti": [[1.06, 10.05, 3.88], [3.37, 1.52, 2.77], [9.2, 1.12, 8.14], [1.28, 8.06, 10.57], [4.08, 7.5, 10.21], [8.23, 9.41, 4.42], [6.93, 3.78, 11.97], [1.2, 0.11, 1.91], [2.61, 7.72, 3.34], [7.94, 1.7, 0.9], [10.93, 12.13, 9.59], [6.85, 6.85, 5.15], [4.64, 5.43, 0.08], [10.61, 1.46, 1.57], [1.24, 11.64, 8.99], [6.43, 8.38, 11.34], [6.73, 11.19, 0.18], [4.73, 8.13, 7.5], [1.36, 5.24, 4.96], [3.47, 11.34, 4.29], [9.71, 7.58, 9.84], [2.46, 5.02, 10.35], [5.48, 4.01, 4.66], [4.87, 8.86, 4.67], [1.6, 10.73, 11.64], [11.3, 9.78, 11.1], [9.35, 10.56, 7.39], [7.46, 4.37, 2.92], [2.89, 3.09, 0.29], [5.35, 6.32, 2.93], [8.85, 0.03, 5.33], [4.46, 5.33, 8.37], [8.57, 11.6, 2.61], [6.96, 1.68, 3.35], [3.72, 7.84, 0.78], [6.44, 5.63, 10.18], [3.16, 0.47, 0.1], [0.13, 3.52, 12.13], [12.11, 6.05, 7.38], [9.13, 5.06, 10.85], [5.74, 10.16, 9.24], [2.84, 2.99, 5.19], [4.66, 2.74, 7.47], [4.63, 3.23, 10.36], [2.04, 4.03, 7.74], [4.19, 10.98, 6.83], [3.34, 10.34, 1.91], [0.09, 0.83, 11.77], [0.27, 2.87, 5.94], [9.47, 11.96, 12.12], [2.32, 6.92, 8.18], [6.26, 11.28, 4.37], [1.92, 2.08, 10.04], [5.19, 3.31, 1.92], [10.91, 10.28, 5.23], [11.2, 10.84, 1.94], [12.16, 6.05, 2.75], [2.32, 1.18, 7.22], [9.03, 6.64, 3.22], [9.9, 2.3, 11.03], [2.97, 9.66, 8.91], [11.49, 0.24, 6.85], [1.27, 0.63, 4.64], [1.43, 5.99, 0.39], [10.76, 8.57, 3.28], [4.83, 1.22, 5.31], [2.51, 8.75, 6.05], [10.94, 5.2, 5.08], [4.26, 10.1, 11.54], [0.25, 7.64, 5.19]], "Zr": [[7.26, 0.71, 10.34], [11.68, 2.79, 8.82], [7.45, 2.59, 6.0], [7.27, 3.21, 8.99], [8.96, 9.28, 0.88], [0.89, 8.67, 1.28], [9.79, 2.65, 3.99], [10.74, 7.06, 0.41], [9.95, 4.34, 1.34], [11.87, 5.63, 10.17], [7.52, 6.41, 0.76], [8.51, 10.18, 10.03], [6.68, 0.04, 7.38], [9.38, 5.19, 7.99], [6.17, 9.14, 2.18], [11.95, 9.11, 8.1], [0.54, 3.0, 2.87], [3.94, 6.19, 5.57], [4.2, 0.32, 9.48], [7.35, 7.63, 8.24], [9.7, 7.68, 6.18], [2.94, 4.84, 2.58]]}}, "density": {"method": "The volume that VASP's r²SCAN gave after the learned potential's quench.", "known_error": "Against 31 measured amorphous metals it was 3% high on average, and its root-mean-square error in a change was 9%.", "g_per_cm3": 5.35}, "resistivity": {"method": "Calculated by the Kubo–Greenwood formula, in r²SCAN without spin, by our plane-wave PAW DFT code, at 500 eV on a shifted 3×3×3 mesh. The formula's delta function is broadened to a half-width of 0.1 eV at 1/e of its height. The conductivity is averaged over the axes. The structure is VASP's relaxed one, with no thermal motion, so the temperature enters only by the Fermi function. Spin–orbit coupling, localisation beyond the cell, and a real sample's impurities, voids and surfaces are left out.", "known_error": "It narrowly missed our bar on 93 measured amorphous metals with under 40% of Mn, Fe and Co. It was about 10% low on average, and the root-mean-square error of the logarithm was 26% (32% among films), against 53% for one constant. By a split made afterwards, the 71 that are based on transition metals give 21% against 28%, with 83% of clearly different pairs in the right order, where our bar is 85%. All ten that measure over 300 µΩ cm came out at 0.4 to 0.7 of that. Only one of the 93 held nitrogen, and none was a boride or phosphide of an early transition metal.", "cautions": ["Some of these results are doubtful; see the notes after them."], "at_300_k_microohm_cm": 185.0, "at_other_broadenings_microohm_cm": {"0.05 eV": 189.0, "0.2 eV": 176.0, "0.4 eV": 162.0}, "notes_on_the_results": {"cautions": ["In this cell, the program found no broadening at which the conductivity is level at 300 K.", "Among the checked alloys that were calculated at 100 to 200 µΩ cm, one constant did as well as this method (22%), so a small difference from another such alloy may not be real."]}}, "density_of_states": {"method": "Our sums over the same levels, in r²SCAN without spin, by our plane-wave PAW DFT code, each broadened by exp(−x²/s²) with s = 0.15 eV, and counting both spins.", "known_error": "It wasn't checked against measurements. A measured Sommerfeld coefficient is larger than the bare one, by the electrons' coupling to vibrations and spins.", "at_the_fermi_level_per_ev_and_atom": 1.2}, "run_times": ["r²SCAN ground state and Kubo–Greenwood sums in our DFT code (100 atoms): 396 s on 16 vCPUs (AMD EPYC)."]}